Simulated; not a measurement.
{"formula": "MgIn", "space_group": "I4_1/amd", "property": "relaxed structure and formation energy", "method": {"name": "r²SCAN", "program": "dft", "known_error": "On alloys and other crystals with few anions or none in our tests, it missed measured formation enthalpies by 0.05 eV per atom and volumes by 1.5% on average. Its competing phases and elements may have used any of our builds. Put on one zero, their energies agreed within 0.13 meV per atom in nine of ten, but about one magnetic run in fifty ended in another state."}, "notes": ["A learned potential took the relaxation's first steps, and DFT finished it. No distortion of lower symmetry was looked for, except any that an order of spins or orbitals brings, so the crystal may be unstable against one.", "The hull is built from a list of measured and predicted phases of these elements, in the same method. Most of those were relaxed by a learned potential and then loosely by DFT, which in a few left the potential's cell as it was.", "The states at the Fermi level are averaged over about 0.1 eV.", "The formation energy is relative to hcp Mg and tetragonal In."], "structure": {"origin_choice": 2, "cell": {"a": 4.43, "c": 9.372}, "sites": [["Mg", "4a", 0, 0.75, 0.125], ["In", "4b", 0, 0.25, 0.375]], "relaxed_in": "r²SCAN", "before_relaxation": {"source": "a calculated one from the Alexandria database", "space_group": "I4_1/amd", "origin_choice": 2, "cell": {"a": 4.482, "c": 9.409}, "sites": [["Mg", "4a", 0, 0.75, 0.125], ["In", "4b", 0, 0.25, 0.375]]}}, "values": {"formation_energy_eV_per_atom": -0.115, "energy_above_hull_meV_per_atom": 21, "cohesive_energy_eV_per_atom": 2.17, "band_gap_eV": 0.0, "states_at_fermi_level_per_eV_per_atom": 0.38, "unenhanced_sommerfeld_coefficient_mJ_per_K2_per_mol_of_atoms": 0.89, "density_g_per_cm3": 5.02, "volume_Å3_per_atom": 22.99, "magnetic_order": "none", "dimensions_of_bonding": 3, "is_polar": false, "nearest_neighbours_Å": {"Mg–In": 3.13}, "neighbours": {"Mg": "8 In (4 at 3.13 and 4 at 3.22 Å) and 4 Mg at 3.22 Å [cuboctahedron]", "In": "8 Mg (4 at 3.13 and 4 at 3.22 Å) and 4 In at 3.22 Å [cuboctahedron]"}, "lowest_mixture_of_other_formulas": [{"formula": "Mg11In13", "space_group": "Cmmm", "share_of_atoms": 0.8, "formation_energy_eV_per_atom": -0.126, "structure_is_by_analogy": true}, {"formula": "Mg2In", "space_group": "P-62m", "share_of_atoms": 0.2, "formation_energy_eV_per_atom": -0.13, "structure_is_from": "the Materials Project"}], "energy_above_that_mixture_meV_per_atom": 11}, "measured": ["Measured on MgIn (P4/mmm): volume 23.03 Å³/atom (diffraction)."], "notes_on_the_results": {"notes": ["The crystal lies 21 meV per atom above another structure of this formula, a measured one (COD 1538230) in space group P4/mmm. That structure has a formation energy of −0.136 eV per atom and 22.7 Å³ per atom, and is listed with 2 atoms in its primitive cell. On its own mesh of k-points, that structure's gap is zero in r²SCAN.", "No moments survive from a start with parallel spins."]}, "run_times": {"relaxation_and_ground_state": ["The learned potential PET-MAD, first guess at the structure, which DFT may not use (4 atoms): 9 s on 4 vCPUs (AMD EPYC).", "r²SCAN single point, 3 runs (4 atoms): from 7 s (400 k-points, light settings) to 10 s (400 k-points, spin-polarised, light settings) on 4 vCPUs (Intel Xeon), summing to 26 s.", "r²SCAN relaxation (4 atoms, 400 k-points, 5 steps): 14 s on 4 vCPUs (Intel Xeon).", "r²SCAN relaxation (4 atoms, 2,304 k-points, 5 steps): 14 s on 16 vCPUs (Intel Xeon).", "r²SCAN single point with band energies (4 atoms, 600 k-points, bands at 210 k-points): 15 s on 4 vCPUs (Intel Xeon).", "Together these used 8.0 vCPU-minutes."]}}